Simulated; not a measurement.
{"formula": "YTe5", "space_group": "Cmcm", "property": "plasma frequency and Fermi velocity", "method": {"name": "r²SCAN+rVV10", "program": "The DFT code and BoltzTraP2 26.3.1", "known_error": "In our tests on 28 metals, its plasma frequencies missed the measured ones by 13% in the median and were mostly too high, most of all in the magnets Fe and FeSn, at 1.7 and 2.6 times the measured."}, "notes": ["BoltzTraP2 interpolated the bands from 12008 irreducible k-points. The sums over the Fermi surface are at 300 K, without spin–orbit coupling. The plasma frequency is Drude's, unscreened. All electrons are taken to have one mean free path λ, which isn't calculated. Correlations that make electrons heavier are left out."], "values": {"plasma_frequency_eV": 3.49, "rms_fermi_velocity_1e5_m_per_s": 8.27, "resistivity_times_mean_free_path_1e-16_ohm_m2": 34.9, "lowest_plasma_frequency_eV": 0.28, "highest_plasma_frequency_eV": 4.89, "resistivity_times_mean_free_path_along_best_axis_1e-16_ohm_m2": 17.5, "resistivity_times_mean_free_path_along_worst_axis_1e-16_ohm_m2": null}, "structure": {"cell": {"a": 3.962, "b": 15.798, "c": 13.77}, "sites": [["Y", "4c", 0, 0.1773, 0.25], ["Te", "4c", 0, 0.8282, 0.25], ["Te", "8f", 0, 0.2889, 0.0642], ["Te", "8f", 0, 0.4496, 0.6509]], "relaxed_in": "r²SCAN+rVV10", "starting_structure": "a calculated one from the Alexandria database"}, "ground_state": {"method": "r²SCAN+rVV10", "program": "dft", "energy_above_hull_meV_per_atom": 102, "magnetic_order": "none"}, "notes_on_the_results": {"notes": ["The plasma frequency is 4.89 eV along a, 3.53 along c and 0.28 along b, with a root mean square of 3.49. On their own k-mesh, these sums have 0.24 states per eV and atom at the Fermi level.", "The resistivity times λ is 17.5 × 10⁻¹⁶ Ω m² along a, 35.2 along c and 3400 along b, with a harmonic mean of 34.9. A product of over 999 isn't given as a value, since it is only rough, and the k-mesh's noise can make it far too low."]}, "run_times": {"this_property": ["r²SCAN+rVV10 single point with band energies, 22 runs (12 atoms, 135 k-points): from 13 s (bands at 48 k-points) to 3.0 min (bands at 1,501 k-points) on 16 vCPUs, summing to 31 min.", "BoltzTraP2, band interpolation and Boltzmann transport, 5 runs (12 atoms, 6 bands): from 3 s (48 irreducible k-points) to 16 s (1,588 irreducible k-points) on 4 vCPUs (AMD EPYC), summing to 30 s.", "BoltzTraP2, band interpolation and Boltzmann transport, 2 runs (12 atoms, 6 bands): 53 s (4,241 irreducible k-points) and 9.2 min (12,008 irreducible k-points) on 32 vCPUs (Intel Xeon).", "Together these used 14 vCPU-hours."]}}